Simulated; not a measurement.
{"formula": "CaMg7Si8O24", "space_group": "P1", "property": "spin–orbit splittings at the band edges", "method": {"name": "r²SCAN with spin–orbit coupling", "program": "dft", "known_error": "In our tests on 11 semiconductors with no atom heavier than tellurium, r²SCAN's split-off energies were typically 5% under the measured ones (in Carrier and Wei, arXiv:cond-mat/0403409), while its gaps are usually too narrow, and its spin splittings have had only one test against measurement (Sakano et al., arXiv:1205.3005)."}, "notes": ["The bands, and so the gap, were made self-consistent with spin–orbit coupling, with no atom moved.", "The remaining notes are on the crystal's structure and ground state.", "The gap in r²SCAN is typically 20 to 30% too narrow, by our tests."], "values": {"r²SCAN_gap_without_the_coupling_eV": 5.65, "r²SCAN_gap_with_the_coupling_eV": 5.65, "valence_top_at": "Γ", "conduction_bottom_at": "Γ", "valence_spin_splitting_meV": 0, "valence_spin_splitting_coefficient_α_eV_Å": "under 0.05", "conduction_spin_splitting_meV": 0, "conduction_spin_splitting_coefficient_α_eV_Å": "under 0.05"}, "structure": {"cell": {"a": 5.233, "b": 8.861, "c": 9.451, "alpha": 89.68, "beta": 76.83, "gamma": 89.92}, "sites": [["Ca", "1a", -0.0006, 0.0016, -0.0025], ["Mg", "1a", 0.4361, 0.4761, 0.5145], ["Mg", "1a", 0.4447, 0.1156, 0.5124], ["Mg", "1a", 0.4901, 0.8053, 0.0118], ["Mg", "1a", 0.4939, 0.4549, 0.0145], ["Mg", "1a", 0.9409, 0.9511, 0.5115], ["Mg", "1a", 0.943, 0.3112, 0.5122], ["Mg", "1a", 0.9936, 0.6188, 0.0101], ["Si", "1a", 0.1603, 0.3033, 0.81], ["Si", "1a", 0.2168, 0.6239, 0.3068], ["Si", "1a", 0.2393, 0.1243, 0.2232], ["Si", "1a", 0.2845, 0.7949, 0.7095], ["Si", "1a", 0.6565, 0.1192, 0.8031], ["Si", "1a", 0.7166, 0.8035, 0.3048], ["Si", "1a", 0.7339, 0.3099, 0.221], ["Si", "1a", 0.782, 0.6218, 0.7103], ["O", "1a", 0.1035, 0.6594, 0.6563], ["O", "1a", 0.164, 0.1251, 0.3983], ["O", "1a", 0.1725, 0.4632, 0.3845], ["O", "1a", 0.2143, 0.792, 0.8852], ["O", "1a", 0.2147, 0.4477, 0.8981], ["O", "1a", 0.2169, 0.9459, 0.6309], ["O", "1a", 0.2245, 0.308, 0.6347], ["O", "1a", 0.2786, 0.6239, 0.1312], ["O", "1a", 0.2827, 0.9639, 0.1473], ["O", "1a", 0.3464, 0.17, 0.8596], ["O", "1a", 0.4705, 0.6863, 0.3697], ["O", "1a", 0.4909, 0.2362, 0.1569], ["O", "1a", 0.6043, 0.757, 0.6538], ["O", "1a", 0.6582, 0.3071, 0.396], ["O", "1a", 0.6757, 0.9645, 0.3821], ["O", "1a", 0.6894, 0.9613, 0.8757], ["O", "1a", 0.711, 0.6171, 0.8868], ["O", "1a", 0.7145, 0.4734, 0.631], ["O", "1a", 0.7303, 0.1243, 0.6279], ["O", "1a", 0.7636, 0.4683, 0.1392], ["O", "1a", 0.7765, 0.7982, 0.1299], ["O", "1a", 0.852, 0.2402, 0.8656], ["O", "1a", 0.9718, 0.7416, 0.3679], ["O", "1a", 0.9939, 0.2027, 0.1638]], "relaxed_in": "r²SCAN", "starting_structure": "a calculated one from the Materials Project"}, "ground_state": {"method": "r²SCAN", "program": "dft", "energy_above_hull_meV_per_atom": 11, "magnetic_order": "none"}, "notes_on_the_results": {"notes": ["Without the coupling, neither edge is a threefold level that lies clear of the other bands, so no split-off energy is given.", "Spins at the valence edge: the band's two branches lie within 1 meV of each other. Near Γ they have no splitting that is linear in k, or one with a coefficient under 0.05 eV Å.", "Spins at the conduction edge: the band's two branches lie within 1 meV of each other. Near Γ they have no splitting that is linear in k, or one with a coefficient under 0.05 eV Å."]}, "run_times": {"this_property": ["r²SCAN+SOC single point with band energies (40 atoms, 24 k-points, with a search for the band edges over many further k-points): 3.0 min on 16 vCPUs (AMD EPYC)."]}}